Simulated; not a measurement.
{"formula": "Mn2FeInN", "space_group": "P4/mmm", "property": "magnetic ground state among collinear orders", "method": {"name": "r²SCAN", "program": "dft", "known_error": "On metals of V to Ni other than oxides and halides in our tests, it told rightly whether a magnet has a net moment or is an antiferromagnet in 82 of 96, made strong magnets' net moments 14% too large on average, and gave moments to 13 of 22 that have no magnetic order. Its competing phases and elements may have used any of our builds. Put on one zero, their energies agreed within 0.13 meV per atom in nine of ten, but about one magnetic run in fifty ended in another state."}, "notes": ["The moments are spins alone, and a site's is that within a sphere whose radius is about 0.4 of its atom's shortest bond.", "Plain r²SCAN's moments in the antiferromagnetic metals that we tested were about right where the measured ones are large, but 1 to 2 μB too high where those are about 2 μB or less. Plain r²SCAN also gives moments, small or large, to many metals that have no magnetic order.", "r²SCAN's large moments on Mn made several metals' volumes over 5% too large in our tests.", "r²SCAN puts the magnetic metals Cr, Fe and Co too low in energy beside many of their compounds, so this crystal's energy above the hull may be too high."], "caution": "Some of these results are doubtful; see the notes after them.", "values": {"magnetic_order": "antiferromagnetic", "kind_of_order_is_decided_in_this_method": true, "net_moment_μB_per_formula_unit": 0.0, "site_moments_μB": {"Mn": [3.07, -3.07], "Fe": [2.53, -2.53]}, "list_of_orders": [{"order": "the ground state's order (spins opposed in half of the Fe–Mn pairs at 2.84 Å, half of the Mn–Mn pairs at 2.86 Å, all at 3.97 Å, all of the Fe–Fe pairs at 3.97 Å and all of the bridged Mn–Mn pairs at 4.05 Å)", "energy_meV_per_magnetic_atom": -93}, {"order": "Fe opposed to Mn (spins opposed in all of the Fe–Mn pairs at 2.84 Å, none of the Mn–Mn pairs at 2.86 Å, none at 3.97 Å, none of the Fe–Fe pairs at 3.97 Å and none of the bridged Mn–Mn pairs at 4.05 Å)", "energy_meV_per_magnetic_atom": -57}, {"order": "spins opposed in half of the Fe–Mn pairs at 2.84 Å, all of the Mn–Mn pairs at 2.86 Å, none at 3.97 Å, none of the Fe–Fe pairs at 3.97 Å and none of the bridged Mn–Mn pairs at 4.05 Å", "energy_meV_per_magnetic_atom": -46}, {"order": "parallel spins", "energy_meV_per_magnetic_atom": 0}]}, "structure": {"cell": {"a": 4.049, "c": 3.97}, "sites": [["Mn", "2e", 0, 0.5, 0.5], ["Fe", "1a", 0, 0, 0], ["In", "1c", 0.5, 0.5, 0], ["N", "1b", 0, 0, 0.5]], "relaxed_in": "r²SCAN", "starting_structure": "a calculated one from the Alexandria database"}, "ground_state": {"method": "r²SCAN", "program": "dft", "energy_above_hull_meV_per_atom": 71}, "notes_on_the_results": {"notes": ["By their coarse meshes of k-points, the list's energies can be several meV off.", "Spins are opposed in half of the Fe–Mn pairs at 2.84 Å and in half of the Mn–Mn pairs at 2.86 Å. The spins form alternating (111) layers, 2.3 Å apart. The pairs that N bridges at over 140° are Fe–N–Fe at 3.97 Å (180°), all opposed; and Mn–N–Mn at 4.05 Å (180°), all opposed.", "This is the lowest state found from 21 collinear starts. The list's distances and energies, per Mn or Fe atom, are from rougher runs with fewer k-points, on one structure close to the final one. With the two compared states relaxed and with the full k-points, this state lies 86 meV per Mn or Fe atom below parallel spins. The list leaves out further states, from −10.7 up.", "In its magnetic order, a distortion strains the crystal by up to 2.7%, which is averaged out in the structure that is given."]}}